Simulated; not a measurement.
{"material": "NbB₂ on AlN(000-1)", "family": "contacts to nitride semiconductors", "design": {"semiconductor": "AlN", "face": "(000-1)", "contact": "NbB2"}, "name": "NbB₂ on AlN(000-1)", "semiconductor": "AlN", "semiconductor_face": "(000-1)", "contact": "NbB2", "contact_structure": "AlB₂ type", "contact_space_group": "P6/mmm", "spin": "none, so any magnetic order is left out", "terminating_element": null, "segregated_element": null, "method": "Periodic cells of alternating semiconductor and contact, each with two interfaces and its own orientation of the contact, which takes the strain. The learned potential PET-MAD chose each cell's endings and arrangement. Our DFT code then relaxed all but the semiconductor's middle in r²SCAN (PAW, 480 eV). A barrier joins r²SCAN's Fermi level to the bulk's HSE06 band edges through the electrostatic potential in that middle, with spin–orbit coupling in the valence edge. It is the named face's, and the interface energy is the mean of that face's and the opposite one's. The interface energy is against the bulk semiconductor and the strained contact, whose strain energy is the learned potential's, at the chemical potentials given, which are in the middle of any range that is left free, and against the pure element for any added atoms. That with no reservoir has each cell at the potentials that favour it least, of those that the two crystals allow. A relaxation has settled once its forces are under 0.12 eV/Å and the next step promises under 0.03 eV, or once they are under 0.35 eV/Å and two steps have gained under 0.03 eV.", "check_against_measurements": {"summary": "This method failed its comparison with measurements on such contacts. Against published electron barriers of 13 contacts on GaN and AlN, it was 1.16 eV off (root mean square), though studies of n-type and p-type layers differ by more than that among themselves. Within one study, the difference between two contacts was 1.00 eV off, which is worse than the 0.42 eV of predicting none. AlGaN₂, BN, most compounds and interface energies are unchecked. That comparison came before the search was made to favour stoichiometric faces, and a rerun of most of its cases was still worse than predicting none. The calculated gaps of GaN and AlN are 3.15 and 5.61 eV, against a measured 3.43 (Liu et al., MRS Proceedings) and 6.02 (Physical Review B 82, 075208, 2010). So these values are this method's, and aren't known to be a real contact's.", "properties": {}}, "notes": ["with one cell, the barrier is that of the arrangement found, and another search could give a different one", "on this polar face the barrier is rough, as the potential's slope in the semiconductor's middle is followed in a straight line to the face", "every interface is clean and at 0 K; the search lets the outer 3 to 4 Å of each crystal mix, which for a reactive metal can take up most or all of the contact, as that may be only 11 Å thick", "the search is short and can miss the lowest arrangement, and the barriers have no image lowering or band bending", "the k-mesh is shifted to leave out the zone's centre, so states at a band's very edge aren't sampled; a negative barrier means that the Fermi level lies in the band, and its size is rough", "VASP supplied the band edges' small steps from the k-mesh to the true extrema, and the spin–orbit shift", "in choosing the cells, any more or less N than a stoichiometric face has was priced at whichever end of the semiconductor's range of chemical potentials favours it least", "the search could add or remove outer atoms, so the element that meets the contact needn't be the one that usually ends this face"], "electron_barrier_eV": 2.82, "hole_barrier_eV": 2.79, "hse06_band_gap_eV": 5.61, "interface_energy_J_per_m2": 1.85, "interface_energy_with_no_reservoir_J_per_m2": 1.85, "values_are": "means over the cells", "cells_without_a_result": 0, "barrier_standard_error_eV": 0.27, "barrier_standard_error_is": "from the 0.27 eV by which such a contact's cells usually scatter", "chemical_potentials_against_the_elements_eV": {"Al": -1.63, "N": -1.63, "Nb": -1.13, "B": -0.57}, "cells": [{"contact_face": "(0001)", "contact_strains_percent": [0.1, 0.1], "area_angstrom2": 25.1, "formula": "Al27B24N27Nb12", "electron_barrier_eV": 2.82, "hole_barrier_eV": 2.79, "interface_energy_J_per_m2": 1.85, "rough_electron_barrier_at_the_opposite_face_eV": 2.87, "k_mesh": [6, 6, 1], "largest_force_eV_per_angstrom": 0.031, "relaxation_settled": true, "thickest_mixed_layer_angstrom": 0.0, "contact_atoms": 36, "contact_atoms_over_3.6_angstrom_from_the_semiconductors": 27, "structure_from_the_learned_potential": {"lattice_angstrom": [[4.659, 2.69, 0.0], [-4.659, 2.69, 0.0], [0.001, -0.004, 36.518]], "species": ["Nb", "Nb", "Nb", "B", "B", "B", "B", "B", "B", "Al", "Al", "Al", "N", "N", "N", "Al", "Al", "Al", "N", "N", "N", "Al", "Al", "Al", "N", "N", "N", "Al", "Al", "Al", "N", "N", "N", "Al", "Al", "Al", "N", "N", "N", "Al", "Al", "Al", "N", "N", "N", "Al", "Al", "Al", "N", "N", "N", "Al", "Al", "Al", "N", "N", "N", "Al", "Al", "Al", "N", "N", "N", "Nb", "Nb", "Nb", "B", "B", "B", "B", "B", "B", "Nb", "Nb", "Nb", "B", "B", "B", "B", "B", "B", "Nb", "Nb", "Nb", "B", "B", "B", "B", "B", "B"], "cartesian_positions_angstrom": [[1.551, 0.9, -14.186], [-1.555, 0.9, -14.186], [-0.002, 3.589, -14.186], [1.551, 2.692, -12.492], [-1.555, 2.692, -12.492], [-4.661, 2.692, -12.492], [-3.108, 1.796, -12.491], [-0.002, 1.796, -12.491], [-1.555, 4.486, -12.491], [-0.0, -0.0, -10.258], [1.553, 2.69, -10.258], [-1.553, 2.69, -10.258], [1.552, 0.896, -9.669], [0.0, 3.586, -9.669], [-1.553, 0.897, -9.669], [1.552, 0.896, -7.758], [-0.001, 3.586, -7.758], [-1.554, 0.897, -7.758], [-0.001, -0.0, -7.174], [-1.554, 2.689, -7.174], [1.552, 2.689, -7.174], [-1.553, 2.69, -5.269], [0.0, -0.0, -5.269], [1.553, 2.69, -5.269], [1.552, 0.896, -4.682], [-1.553, 0.896, -4.682], [-0.0, 3.586, -4.682], [1.553, 0.897, -2.781], [-1.553, 0.897, -2.781], [0.0, 3.586, -2.781], [-1.553, 2.69, -2.193], [0.0, 0.0, -2.193], [1.553, 2.69, -2.193], [-1.553, 2.69, -0.294], [0.0, 0.0, -0.294], [1.553, 2.69, -0.294], [1.553, 0.897, 0.294], [-1.553, 0.897, 0.294], [0.0, 3.586, 0.294], [1.553, 0.897, 2.193], [-1.553, 0.897, 2.193], [0.0, 3.586, 2.193], [-1.553, 2.69, 2.781], [0.0, 0.0, 2.781], [1.553, 2.69, 2.781], [-1.551, 2.69, 4.672], [0.001, 0.0, 4.672], [1.554, 2.69, 4.672], [1.554, 0.896, 5.282], [-1.553, 0.896, 5.282], [0.001, 3.586, 5.282], [1.554, 0.897, 7.166], [3.106, 3.586, 7.166], [0.001, 3.587, 7.166], [4.66, 2.69, 7.783], [-1.552, 2.69, 7.783], [1.554, 2.689, 7.783], [-4.656, 2.688, 9.662], [-1.55, 2.688, 9.662], [1.555, 2.688, 9.662], [0.002, 3.585, 10.253], [-3.104, 3.585, 10.253], [-1.551, 0.895, 10.253], [0.0, 3.587, 12.327], [-1.553, 0.897, 12.327], [1.553, 0.897, 12.328], [-0.001, 1.792, 13.936], [3.105, 1.792, 13.936], [1.552, 4.482, 13.936], [1.552, 2.688, 13.939], [4.658, 2.688, 13.939], [-1.554, 2.688, 13.939], [1.552, 0.896, 15.635], [3.106, 3.586, 15.635], [-0.0, 3.586, 15.635], [4.658, 2.689, 17.316], [1.552, 2.689, 17.316], [-1.554, 2.689, 17.316], [1.552, 4.482, 17.316], [3.105, 1.792, 17.316], [-0.001, 1.792, 17.316], [1.553, 0.897, 19.004], [3.106, 3.587, 19.004], [-0.0, 3.587, 19.004], [4.658, 2.688, 20.685], [1.552, 2.688, 20.685], [-1.554, 2.688, 20.685], [1.552, 4.482, 20.676], [3.105, 1.792, 20.676], [-0.001, 1.792, 20.676]]}, "structure_relaxed_in_r2scan": {"lattice_angstrom": [[4.659, 2.69, 0.0], [-4.659, 2.69, 0.0], [-0.001, 0.004, 36.4]], "species": ["Nb", "Nb", "Nb", "B", "B", "B", "B", "B", "B", "Al", "Al", "Al", "N", "N", "N", "Al", "Al", "Al", "N", "N", "N", "Al", "Al", "Al", "N", "N", "N", "Al", "Al", "Al", "N", "N", "N", "Al", "Al", "Al", "N", "N", "N", "Al", "Al", "Al", "N", "N", "N", "Al", "Al", "Al", "N", "N", "N", "Al", "Al", "Al", "N", "N", "N", "Al", "Al", "Al", "N", "N", "N", "Nb", "Nb", "Nb", "B", "B", "B", "B", "B", "B", "Nb", "Nb", "Nb", "B", "B", "B", "B", "B", "B", "Nb", "Nb", "Nb", "B", "B", "B", "B", "B", "B"], "cartesian_positions_angstrom": [[1.553, 0.889, -14.175], [-1.553, 0.889, -14.175], [-0.0, 3.579, -14.175], [1.553, 2.684, -12.496], [-1.553, 2.684, -12.496], [-4.659, 2.684, -12.496], [-3.106, 1.79, -12.497], [-0.0, 1.79, -12.497], [-1.553, 4.479, -12.497], [-0.0, 0.002, -10.26], [1.553, 2.691, -10.26], [-1.553, 2.691, -10.26], [1.553, 0.898, -9.66], [-0.0, 3.588, -9.66], [-1.553, 0.897, -9.66], [1.552, 0.897, -7.76], [-0.0, 3.587, -7.76], [-1.553, 0.898, -7.76], [-0.0, 0.0, -7.17], [-1.553, 2.691, -7.17], [1.553, 2.691, -7.17], [-1.553, 2.69, -5.27], [-0.0, 0.001, -5.27], [1.553, 2.69, -5.27], [1.553, 0.897, -4.681], [-1.553, 0.897, -4.681], [-0.0, 3.587, -4.681], [1.553, 0.897, -2.781], [-1.553, 0.897, -2.781], [0.0, 3.586, -2.781], [-1.553, 2.69, -2.193], [0.0, 0.0, -2.193], [1.553, 2.69, -2.193], [-1.553, 2.69, -0.294], [0.0, 0.0, -0.294], [1.553, 2.69, -0.294], [1.553, 0.897, 0.294], [-1.553, 0.897, 0.294], [0.0, 3.586, 0.294], [1.553, 0.897, 2.193], [-1.553, 0.897, 2.193], [0.0, 3.586, 2.193], [-1.553, 2.69, 2.781], [0.0, 0.0, 2.781], [1.553, 2.69, 2.781], [-1.553, 2.69, 4.681], [-0.0, 0.0, 4.681], [1.553, 2.69, 4.681], [1.553, 0.897, 5.269], [-1.553, 0.897, 5.269], [-0.0, 3.587, 5.269], [1.553, 0.897, 7.17], [3.106, 3.587, 7.17], [-0.0, 3.587, 7.17], [4.659, 2.69, 7.756], [-1.553, 2.691, 7.756], [1.553, 2.691, 7.756], [-4.659, 2.691, 9.661], [-1.553, 2.691, 9.661], [1.553, 2.691, 9.661], [-0.0, 3.587, 10.219], [-3.106, 3.587, 10.219], [-1.553, 0.897, 10.219], [-0.001, 3.585, 12.334], [-1.554, 0.895, 12.334], [1.552, 0.895, 12.334], [-0.001, 1.789, 13.924], [3.105, 1.789, 13.924], [1.552, 4.479, 13.924], [1.552, 2.688, 13.927], [4.658, 2.688, 13.927], [-1.554, 2.688, 13.927], [1.552, 0.892, 15.642], [3.105, 3.582, 15.642], [-0.001, 3.582, 15.642], [4.658, 2.683, 17.262], [1.552, 2.683, 17.262], [-1.554, 2.683, 17.262], [1.552, 4.482, 17.272], [3.105, 1.792, 17.272], [-0.001, 1.792, 17.272], [1.552, 0.892, 18.923], [3.105, 3.582, 18.923], [-0.001, 3.582, 18.923], [4.658, 2.681, 20.597], [1.552, 2.681, 20.597], [-1.554, 2.681, 20.597], [1.552, 4.485, 20.581], [3.105, 1.795, 20.581], [-0.001, 1.795, 20.581]]}}], "run_times": ["structure search with the learned potential PET-MAD, 2 runs (90 to 209 atoms): 601 to 918 s each on 16 vCPUs (AMD EPYC).", "r²SCAN relaxation in our DFT code (90 atoms): 122 s on 16 vCPUs (AMD EPYC).", "r²SCAN single point in our DFT code (90 atoms): 110 s on 16 vCPUs (AMD EPYC)."]}